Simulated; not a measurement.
{"formula": "Ca6MoO8", "space_group": "I4/mmm", "property": "Bader charges", "method": {"name": "r²SCAN+U (U = 2.7 eV on Mo), with Bader's analysis of the density", "program": "our DFT code", "known_error": "In our tests on over 100 crystals, our DFT code's and VASP's mean charges of an element differed by 0.01 e in the median, and by about 0.3 e at most, in perchlorates, where our DFT code's match a calculation with all the electrons."}, "notes": ["Sites are numbered by element in the order of the structure's list, and are given only where an element's atoms differ by 0.05 e or more.", "A Bader charge is not an oxidation state: in a salt it's usually smaller, and in an alloy it also counts how the atoms share the space.", "Our own script averages the atoms' charges, and gives any maximum of the density on a bond between two like atoms of a non-metal or metalloid to those atoms.", "The remaining notes are on the crystal's structure and ground state.", "The gap in r²SCAN+U may be too narrow, but a U on Mo or W can also open a gap in a crystal that is really a metal.", "r²SCAN+U can choose the wrong magnetic order, or give one to a crystal that really has none.", "With a U, an order of the d orbitals can distort a crystal far more than it really does."], "structure": {"cell": {"a": 6.682, "c": 9.524}, "sites": [["Ca", "4c", 0, 0.5, 0], ["Ca", "8f", 0.25, 0.25, 0.25], ["Mo", "2a", 0, 0, 0], ["O", "4d", 0, 0.5, 0.25], ["O", "4e", 0, 0, 0.225], ["O", "8h", 0.2166, 0.2166, 0]], "relaxed_in": "r²SCAN+U (U = 2.7 eV on Mo)", "starting_structure": "a calculated one from the Alexandria database"}, "values": {"mean_charges_e": {"Ca": 1.54, "Mo": 2.24, "O": -1.44}, "charges_of_unlike_sites_e": {"O1": -1.51, "O2": -1.43, "O3": -1.4}, "mean_basin_volumes_Å3": {"Ca": 11.8, "Mo": 10.8, "O": 16.2}}, "ground_state": {"method": "r²SCAN+U", "program": "our DFT code", "energy_above_hull_meV_per_atom": 9, "magnetic_order": "antiferromagnetic"}, "notes_on_the_results": {"notes": ["The remaining notes are on the crystal's structure and ground state.", "The crystal's structure is within 0.1 Å of space group Fm-3m.", "The crystal's relaxation began in space group Fm-3m with 15 atoms in the primitive cell, and didn't keep that symmetry."]}, "run_times": {"this_property": ["Our DFT code, r²SCAN+U single point with Bader charges (30 atoms, 100 k-points, spin-polarised): 26 s on 16 vCPUs (AMD EPYC)."]}}